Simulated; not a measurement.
{"formula": "SrTa2O6", "space_group": "P4/mmm", "property": "Seebeck coefficient against doping and temperature", "of": {"carriers": "holes"}, "method": {"name": "Boltzmann equation at a constant relaxation time, on HSE06's bands with spin–orbit coupling, as our own script fitted them to its levels and r²SCAN's", "program": "The DFT code and BoltzTraP2 26.3.1", "known_error": "In our only tests with gaps over 1 eV in r²SCAN, on three oxides and TiCoSb, whose gaps reach 2.2 eV, it fell short of all 14 measured coefficients, typically by a third."}, "notes": ["BoltzTraP2 interpolated the bands from 192 k-points that symmetry leaves distinct, and misses further points near the edges by about 1 meV.", "Each mass is that of one parabolic band with as many holes and the same conductivity or Seebeck coefficient.", "The values without an axis are for grains of all orientations side by side.", "While one sign of carrier conducts, the coefficient depends on how the relaxation time changes with energy, and not on its length. The second set of values has scattering in proportion to the density of states, which in doped crystals missed measurements by more, nearly always falling short, and sometimes had the wrong sign.", "Doping only moves the Fermi level in the static crystal's bands, which is crude at 10²¹ per cm³. Phonon drag and polarons are left out, and whether the crystal can be so doped or so heated isn't calculated.", "The remaining notes are on the crystal's structure and ground state.", "The gap in r²SCAN is typically 20 to 30% too narrow, by our tests."], "caution": "Some of these results are doubtful; see the notes after them.", "structure": {"cell": {"a": 3.932, "c": 7.969}, "sites": [["Sr", "1a", 0, 0, 0], ["Ta", "2h", 0.5, 0.5, 0.2605], ["O", "1c", 0.5, 0.5, 0], ["O", "1d", 0.5, 0.5, 0.5], ["O", "4i", 0, 0.5, 0.2334]], "relaxed_in": "r²SCAN", "starting_structure": "a calculated one from the Open Quantum Materials Database"}, "values": {"net_doping_per_cm3": [1e+18, 1e+19, 1e+20, 1e+21], "seebeck_coefficient_microvolt_per_K": {"300 K": [705, 507, 310, 128], "600 K": [780, 582, 384, 191], "900 K": [822, 623, 425, 229]}, "seebeck_coefficient_with_scattering_by_density_of_states_microvolt_per_K": {"300 K": [648, 450, 260, 106], "600 K": [744, 546, 349, 162], "900 K": [790, 592, 394, 201]}, "seebeck_coefficient_by_axis_microvolt_per_K": {"a": {"300 K": [709, 511, 315, 131], "600 K": [792, 594, 396, 204], "900 K": [841, 643, 445, 251]}, "c": {"300 K": [700, 502, 306, 123], "600 K": [767, 568, 370, 174], "900 K": [793, 595, 396, 196]}}, "conductivity_over_relaxation_time_1e18_per_ohm_m_s": {"300 K": [0.015, 0.15, 1.5, 15], "600 K": [0.014, 0.14, 1.4, 14], "900 K": [0.013, 0.13, 1.3, 13]}, "conductivity_over_relaxation_time_by_axis_1e18_per_ohm_m_s": {"a": {"300 K": [0.012, 0.12, 1.2, 12], "600 K": [0.012, 0.12, 1.2, 12], "900 K": [0.012, 0.12, 1.2, 12]}, "c": {"300 K": [0.022, 0.22, 2.2, 21], "600 K": [0.02, 0.2, 1.9, 19], "900 K": [0.017, 0.17, 1.6, 16]}}, "fermi_level_below_the_valence_band_top_eV": {"300 K": [-0.14, -0.08, -0.02, 0.07], "600 K": [-0.34, -0.22, -0.1, 0.04], "900 K": [-0.56, -0.38, -0.2, -0.01]}, "conductivity_mass_in_electron_masses": {"300 K": [1.9, 1.9, 1.9, 1.9], "600 K": [2.0, 2.0, 2.0, 2.0], "900 K": [2.1, 2.1, 2.1, 2.2]}, "seebeck_mass_in_electron_masses": {"300 K": [5.1, 5.1, 5.1, 4.9], "600 K": [4.6, 4.6, 4.6, 4.4], "900 K": [4.2, 4.2, 4.2, 4.1]}, "highest_power_factor_over_relaxation_time_1e10_W_per_m_K2_s": {"300 K": 25, "600 K": 51, "900 K": 69}, "doping_at_that_power_factor_per_cm3": {"300 K": 7e+20, "600 K": 1e+21, "900 K": 1e+21}, "seebeck_coefficient_at_that_power_factor_microvolt_per_K": {"300 K": 153, "600 K": 191, "900 K": 229}, "gap_of_these_bands_eV": 3.59}, "ground_state": {"method": "r²SCAN", "program": "dft", "energy_above_hull_meV_per_atom": 27, "magnetic_order": "none"}, "notes_on_the_results": {"notes": ["The bands are r²SCAN's, corrected by a fit to HSE06's own levels at 42 k-points. Near the edges the fit misses a point that is left out of it by about 5 meV, on average.", "The bands have a gap of 3.59 eV, against a gap of 2.61 eV in r²SCAN with spin–orbit coupling.", "Within 0.3 eV of their top, the valence bands have maxima at M (one valley, shared by 2 bands), at M (one valley, 0.17 eV lower) and at M (one valley, 0.24 eV lower). Valleys with a barrier of under 15 meV between them count as one.", "The highest power factor is sought among the dopings of 10¹⁷ to 10²¹ per cm³ that give the coefficient the carriers' own sign, and leave the Fermi level within 0.5 eV of the gap. At 600 and 900 K it is still rising at one of those limits.", "The remaining notes are on the crystal's structure and ground state.", "The crystal lies 27 meV per atom above another structure of this formula, a measured one (COD 1534928) in space group Pnma."]}, "run_times": {"this_property": ["r²SCAN+SOC single point with band energies, 3 runs (9 atoms, 64 k-points): from 8 s (bands at 40 k-points) to 17 s (bands at 140 k-points) on 16 vCPUs (Intel Xeon), summing to 39 s.", "r²SCAN+SOC single point with band energies (9 atoms, 64 k-points, bands at 12 k-points): 27 s on 4 vCPUs (Intel Xeon).", "Gaussian-process model of a hybrid's correction to the bands, 3 runs: 1 s each on 4 vCPUs (AMD EPYC), summing to 3 s.", "HSE06+SOC single point with band energies, 2 runs (9 atoms, 75 k-points, light settings): 69 s (bands at 18 k-points) and 1.8 min (bands at 12 k-points) on 16 vCPUs.", "BoltzTraP2, band interpolation and Boltzmann transport (9 atoms, 10 bands, 192 irreducible k-points): 7 s on 4 vCPUs (AMD EPYC).", "BoltzTraP2, band interpolation and search for valleys (9 atoms, 10 bands, 192 irreducible k-points): 3 s on 4 vCPUs (AMD EPYC).", "Together these used 60 vCPU-minutes."]}}